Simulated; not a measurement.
{"formula": "Hf2AlSi2", "space_group": "Immm", "property": "dilute substitutional solute", "of": {"solute": "Co"}, "method": {"name": "r²SCAN supercell, relaxed in a fixed cell and corrected for its strain", "program": "dft", "known_error": "In pure non-magnetic metals, plain r²SCAN missed 22 measured heats of solution by 0.13 eV on average and up to 0.5, 32 changes of volume by 0.6 Å³ and up to 3.8, with transition metals' the worst, and 18 bindings with a vacancy by 0.07 eV and up to 0.2, and all three heats at saturation were 0.3 to 0.7 eV too high; no compound was checked."}, "notes": ["One atom of Co took the place of one of Al or Si or Hf in a supercell of 60 atoms that repeats every 9.5 Å, and the atoms were relaxed in the fixed cell. Each of three unlike sites was calculated.", "The values leave out spin–orbit coupling."], "caution": "Some of these results are doubtful; see the notes after them.", "values": {"replaces": "Al", "heat_of_solution_from_its_element_eV": -1.29, "chemical_potential_of_the_replaced_atom_for_that_heat_from_its_element_eV": -0.01, "heat_of_solution_at_saturation_eV": 0.21, "change_of_volume_Å3_per_solute_atom": -6.2}, "structure": {"cell": {"a": 3.844, "b": 5.566, "c": 7.751}, "sites": [["Hf", "4i", 0, 0, 0.2915], ["Al", "2b", 0, 0.5, 0.5], ["Si", "4g", 0, 0.2867, 0]], "relaxed_in": "r²SCAN", "starting_structure": "a calculated one from the Alexandria database"}, "ground_state": {"method": "r²SCAN", "program": "dft", "energy_above_hull_meV_per_atom": 15, "magnetic_order": "none"}, "notes_on_the_results": {"notes": ["Its heat of solution on Al is −1.29 eV, counted from ferromagnetic fcc Co (space group Fm-3m, lower in r²SCAN than its usual form), so dissolving it gives off heat. That is for the growth of the host that favours the solute most, with a chemical potential, counted from the element at 0 K, of −0.01 eV for Al, in equilibrium with elemental Si, solid HfAl₃ from the Materials Project and solid HfSi from the Materials Project. The heat would be −0.22 eV on Si and 0.85 eV on Hf, in the growth that favours each. At saturation the heat on Al is 0.21 eV, with chemical potentials, counted from the elements at 0 K, of −1.50 eV for Co and −0.01 eV for Al, in equilibrium with elemental Si, solid HfAl₃ from the Materials Project, solid HfSi from the Materials Project and solid Co₂Al₉ from the Materials Project. The higher the heat at saturation, the less dissolves. r²SCAN puts the magnetic metal Co too low in energy beside many of its compounds, so a heat that is counted from it may be some tenths of an eV too high, above all where the solute loses its moment.", "With the Co on Al, relaxing moves the nearest atoms: 4 Si by 0.18 Å inwards; 4 Hf by 0.03 Å outwards. The Co stays on the site, and as nearest neighbours has 4 Si at 2.31 Å and 4 Hf at 2.99 Å. By the cell's stress and the host's bulk modulus, each atom of Co would shrink the crystal by 6.2 Å³, or 37% of a mean atom's volume. For the fixed cell's strain, 0.01 eV has been taken off its energy there. The Co has next to no moment.", "On Si the Co would change the volume by −0.6 Å³, has next to no moment, and has 1 Si at 2.25 Å, 2 Al at 2.32 Å and 6 Hf at 2.69 to 2.81 Å. On Hf it would change the volume by −1.2 Å³, ends 1.01 Å off the site, has a moment of 1.11 μB, and has 1 Al at 2.33 Å and 4 Si at 2.37 to 2.60 Å.", "No site between the atoms was calculated. Each cell was relaxed again after the Co had been pushed 0.3 Å off its place, so that no symmetry could hold it. That lowered the cell's energy by 0.38 eV for the lone Co on Hf, and the results above are for that form. A lower form may still have been missed. Zero-point motion and the entropy of vibrations are left out."]}, "run_times": {"this_property": ["Choice of a supercell: 2 s on 16 vCPUs (AMD EPYC).", "r²SCAN single point, 3 runs (5 atoms, 1,728 k-points): 14 to 28 s each on 4 vCPUs (Intel Xeon), summing to 69 s.", "r²SCAN single point, 8 runs (60 atoms): from 35 s (16 k-points, spin-polarised) to 19 min (144 k-points, spin-polarised) on 16 vCPUs, summing to 35 min.", "r²SCAN relaxation in a fixed cell, 16 runs (60 atoms, 16 k-points): from 28 s (5 steps) to 5.0 min (spin-polarised, 5 steps) on 16 vCPUs, summing to 34 min.", "Together these used 18 vCPU-hours.", "Its runs, timed or not, include those on the perfect crystal, but not any shared ones behind its elements' energies and its competing phases."]}}